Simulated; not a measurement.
{"formula": "KBeScSe3", "space_group": "Cmcm", "property": "effective masses", "method": {"name": "r²SCAN without spin–orbit coupling or phonons, as the bare bands' conductivity masses, averaged over each edge's carriers at 300 K", "program": "The DFT code and BoltzTraP2 26.3.1", "known_error": "In our tests against HSE06 with spin–orbit coupling, r²SCAN's mean masses were 8% off for the electrons of 12 semiconductors and 13% off for the holes of nine, which were mostly too light."}, "notes": ["A carrier's mass is the harmonic mean over directions.", "The distance to the next band is the least at one k-point, among the states within 0.1 eV of the edge.", "Coordinates of k are in the reciprocal axes of the conventional cell.", "The remaining notes are on the crystal's structure and ground state.", "The gap in r²SCAN is typically 20 to 30% too narrow, by our tests."], "structure": {"cell": {"a": 3.854, "b": 14.614, "c": 10.312}, "sites": [["K", "4c", 0, 0.2567, 0.25], ["Be", "4c", 0, 0.5367, 0.25], ["Sc", "4a", 0, 0, 0], ["Se", "4c", 0, 0.9426, 0.25], ["Se", "8f", 0, 0.3807, 0.5692]], "relaxed_in": "r²SCAN", "starting_structure": "a calculated one from the Open Quantum Materials Database"}, "values": {"electron_mass_mₑ": 0.8, "electron_masses_by_direction_mₑ": {"along a": 0.36, "along c": 1.7, "along b": 2.7}, "electron_density_of_states_mass_mₑ": 1.1, "effective_density_of_conduction_states_at_300_K_per_cm3": 2.9e+19, "conduction_bottom_at": "zone-boundary point k = (0, 1, 0)", "distance_to_the_next_conduction_band_eV": 0.15, "hole_mass_mₑ": 0.55, "hole_masses_by_direction_mₑ": {"along a": 0.21, "along c": 1.8, "along b": 4.7}, "hole_density_of_states_mass_mₑ": 1.1, "effective_density_of_valence_states_at_300_K_per_cm3": 2.8e+19, "valence_top_at": "Γ", "distance_to_the_next_valence_band_eV": 0.12}, "ground_state": {"method": "r²SCAN", "program": "dft", "energy_above_hull_meV_per_atom": 6, "magnetic_order": "none"}, "run_times": {"this_property": ["r²SCAN single point with band energies (12 atoms, 48 k-points, bands at 48 k-points): 12 s on 4 vCPUs (AMD EPYC).", "r²SCAN single point with band energies, 5 runs (12 atoms, 48 k-points): from 11 s (bands at 254 k-points) to 19 s (bands at 320 k-points) on 16 vCPUs (AMD EPYC), summing to 73 s.", "BoltzTraP2, band interpolation and Boltzmann transport (12 atoms, 6 bands, 720 irreducible k-points): 16 s on 4 vCPUs (Intel Xeon).", "Together these used 21 vCPU-minutes."]}}